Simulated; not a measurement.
{"formula": "AcThTe6", "space_group": "Amm2", "property": "plasma frequency and Fermi velocity", "method": {"name": "r²SCAN+rVV10", "program": "The DFT code and BoltzTraP2 26.3.1", "known_error": "In our tests on 28 metals, its plasma frequencies missed the measured ones by 13% in the median and were mostly too high, most of all in the magnets Fe and FeSn, at 1.7 and 2.6 times the measured."}, "notes": ["BoltzTraP2 interpolated the bands from 6930 irreducible k-points. The sums over the Fermi surface are at 300 K, without spin–orbit coupling. The plasma frequency is Drude's, unscreened. All electrons are taken to have one mean free path λ, which isn't calculated. Correlations that make electrons heavier are left out."], "caution": "Some of these results are doubtful; see the notes after them.", "structure": {"cell": {"a": 4.489, "b": 4.488, "c": 26.14}, "sites": [["Ac", "2a", 0, 0, 0], ["Th", "2b", 0.5, 0, 0.3307], ["Te", "2a", 0, 0, 0.2401], ["Te", "2a", 0, 0, 0.5999], ["Te", "2a", 0, 0, 0.8673], ["Te", "2b", 0.5, 0, 0.1002], ["Te", "2b", 0.5, 0, 0.4567], ["Te", "2b", 0.5, 0, 0.7403]], "relaxed_in": "r²SCAN+rVV10", "starting_structure": "a calculated one from the Alexandria database"}, "values": {"plasma_frequency_eV": 5.52, "rms_fermi_velocity_1e5_m_per_s": 13.5, "resistivity_times_mean_free_path_1e-16_ohm_m2": 21.9, "lowest_plasma_frequency_eV": 0.23, "highest_plasma_frequency_eV": 6.76, "resistivity_times_mean_free_path_along_best_axis_1e-16_ohm_m2": 14.6, "resistivity_times_mean_free_path_along_worst_axis_1e-16_ohm_m2": null}, "ground_state": {"method": "r²SCAN+rVV10", "program": "dft", "energy_above_hull_meV_per_atom": 6, "magnetic_order": "none"}, "notes_on_the_results": {"notes": ["The plasma frequency is 6.76 eV along b, 6.76 along a and 0.23 along c, with a root mean square of 5.52. On their own k-mesh, these sums have 0.21 states per eV and atom at the Fermi level.", "The resistivity times λ is 14.6 × 10⁻¹⁶ Ω m² along b, 14.7 along a and 12000 along c, with a harmonic mean of 21.9. A product of over 999 isn't given as a value, since it is only rough, and the k-mesh's noise can make it far too low."]}, "run_times": {"this_property": ["r²SCAN+rVV10 single point with band energies, 15 runs (8 atoms, 243 k-points): from 39 s (bands at 160 k-points) to 6.5 min (bands at 1,732 k-points) on 16 vCPUs, summing to 43 min.", "BoltzTraP2, band interpolation and Boltzmann transport, 5 runs (8 atoms, 4 bands): from 6 s (85 irreducible k-points) to 56 s (2,530 irreducible k-points) on 4 vCPUs (AMD EPYC), summing to 84 s.", "BoltzTraP2, band interpolation and Boltzmann transport (8 atoms, 4 bands, 6,930 irreducible k-points): 2.5 min on 32 vCPUs (Intel Xeon).", "Together these used 13 vCPU-hours."]}}